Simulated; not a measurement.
{"formula": "ZnBeGe2N4", "space_group": "I-4", "property": "Seebeck coefficient against doping and temperature", "of": {"carriers": "electrons"}, "method": {"name": "Boltzmann equation at a constant relaxation time, on r²SCAN's bands with spin–orbit coupling", "program": "The DFT code and BoltzTraP2 26.3.1"}, "notes": ["BoltzTraP2 interpolated the bands from 310 k-points that symmetry leaves distinct, and misses further points near the edges by about 1 meV.", "Each mass is that of one parabolic band with as many electrons and the same conductivity or Seebeck coefficient.", "The values without an axis are for grains of all orientations side by side.", "While one sign of carrier conducts, the coefficient depends on how the relaxation time changes with energy, and not on its length. The second set of values has scattering in proportion to the density of states, which in doped crystals missed measurements by more, nearly always falling short, and sometimes had the wrong sign.", "The highest power factor is sought among the dopings of 10¹⁷ to 10²¹ per cm³ that give the coefficient the carriers' own sign, and leave the Fermi level within 0.5 eV of the gap.", "Doping only moves the Fermi level in the static crystal's bands, which is crude at 10²¹ per cm³. Phonon drag and polarons are left out, and whether the crystal can be so doped or so heated isn't calculated.", "The remaining notes are on the crystal's structure and ground state.", "The gap in r²SCAN is typically 20 to 30% too narrow, by our tests."], "caution": "Some of these results are doubtful; see the notes after them.", "values": {"net_doping_per_cm3": [1e+18, 1e+19, 1e+20, 1e+21], "seebeck_coefficient_microvolt_per_K": {"300 K": [-322, -143, -39, null], "600 K": [-413, -222, -76, null], "900 K": [-468, -274, -109, null]}, "seebeck_coefficient_with_scattering_by_density_of_states_microvolt_per_K": {"300 K": [-272, -104, -19, null], "600 K": [-361, -174, -41, null], "900 K": [-413, -220, -64, null]}, "seebeck_coefficient_by_axis_microvolt_per_K": {"a": {"300 K": [-322, -143, -39, null], "600 K": [-413, -222, -76, null], "900 K": [-468, -273, -109, null]}, "c": {"300 K": [-323, -143, -39, null], "600 K": [-414, -223, -77, null], "900 K": [-469, -275, -110, null]}}, "conductivity_over_relaxation_time_1e18_per_ohm_m_s": {"300 K": [0.1, 1.0, 8.8, null], "600 K": [0.099, 0.97, 8.6, null], "900 K": [0.094, 0.93, 8.4, null]}, "conductivity_over_relaxation_time_by_axis_1e18_per_ohm_m_s": {"a": {"300 K": [0.11, 1.0, 8.9, null], "600 K": [0.1, 0.99, 8.7, null], "900 K": [0.095, 0.94, 8.5, null]}, "c": {"300 K": [0.1, 0.98, 8.6, null], "600 K": [0.095, 0.94, 8.4, null], "900 K": [0.091, 0.9, 8.2, null]}}, "fermi_level_above_the_conduction_band_bottom_eV": {"300 K": [-0.03, 0.05, 0.27, null], "600 K": [-0.12, 0.02, 0.26, null], "900 K": [-0.23, -0.04, 0.24, null]}, "conductivity_mass_in_electron_masses": {"300 K": [0.27, 0.28, 0.32, null], "600 K": [0.29, 0.29, 0.33, null], "900 K": [0.3, 0.3, 0.34, null]}, "seebeck_mass_in_electron_masses": {"300 K": [0.26, 0.26, 0.28, null], "600 K": [0.27, 0.27, 0.28, null], "900 K": [0.27, 0.28, 0.29, null]}, "highest_power_factor_over_relaxation_time_1e10_W_per_m_K2_s": {"300 K": 2.1, "600 K": 5.7, "900 K": 10}, "doping_at_that_power_factor_per_cm3": {"300 K": 1e+19, "600 K": 3e+19, "900 K": 6e+19}, "seebeck_coefficient_at_that_power_factor_microvolt_per_K": {"300 K": -133, "600 K": -134, "900 K": -137}, "gap_of_these_bands_eV": 2.91}, "structure": {"cell": {"a": 4.352, "c": 8.648}, "sites": [["Zn", "2a", 0, 0, 0], ["Be", "2c", 0, 0.5, 0.25], ["Ge", "2b", 0, 0, 0.5], ["Ge", "2d", 0, 0.5, 0.75], ["N", "8g", 0.2286, 0.2429, 0.3658]], "relaxed_in": "r²SCAN", "starting_structure": "a calculated one from the Open Quantum Materials Database"}, "ground_state": {"method": "r²SCAN", "program": "dft", "energy_above_hull_meV_per_atom": 38, "magnetic_order": "none"}, "notes_on_the_results": {"notes": ["The bands have a gap of 2.91 eV, against a gap of 2.91 eV without spin–orbit coupling.", "Within 0.3 eV of their bottom, the conduction bands have minima at Γ (one valley).", "A null Seebeck coefficient at one doping is where the Fermi level would lie over 0.5 eV beyond the gap, which wasn't calculated."], "on_the_method": {"known_error": "In our only tests with gaps over 1 eV in r²SCAN, on three oxides and TiCoSb, whose gaps reach 2.2 eV, it fell short of all 14 measured coefficients, typically by a third."}}, "run_times": {"this_property": ["r²SCAN+SOC single point with band energies, 3 runs (8 atoms, 128 k-points): from 10 s (bands at 67 k-points) to 17 s (bands at 165 k-points) on 16 vCPUs (AMD EPYC), summing to 41 s.", "BoltzTraP2, band interpolation and Boltzmann transport (8 atoms, 10 bands, 310 irreducible k-points): 8 s on 4 vCPUs (AMD EPYC).", "BoltzTraP2, band interpolation and search for valleys (8 atoms, 10 bands, 310 irreducible k-points): 5 s on 4 vCPUs (AMD EPYC).", "Together these used 12 vCPU-minutes."]}}